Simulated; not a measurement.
{"formula": "MnIr5Al4", "space_group": "P4/mmm", "property": "magnetic moments under pressure", "method": {"name": "r²SCAN, from cells of slightly less and more volume with the shape and atoms relaxed, at 0 K", "program": "dft", "known_error": "In our tests of r²SCAN on three strongly magnetic metals, the net moment's fall with pressure was within 12% of the measured one in two of them, but three times too small in YFe₂, and in 29 crystals whose d ln m/d ln V was 1 or more, another meta-GGA found no magnetic order in half, and typically differed by a factor of two in the rest."}, "notes": ["The values leave out spin–orbit coupling.", "The remaining notes are on the crystal's structure and ground state.", "r²SCAN can give a metal moments that are too large, or that the real one lacks, and can choose the wrong order."], "structure": {"cell": {"a": 3.001, "c": 15.058}, "sites": [["Mn", "1a", 0, 0, 0], ["Ir", "1d", 0.5, 0.5, 0.5], ["Ir", "2h", 0.5, 0.5, 0.106], ["Ir", "2h", 0.5, 0.5, 0.3028], ["Al", "2g", 0, 0, 0.1995], ["Al", "2g", 0, 0, 0.4]], "relaxed_in": "r²SCAN", "starting_structure": "a calculated one from the Alexandria database"}, "values": {"log_moment_slope_with_log_volume": 0.34, "hydrostatic_bulk_modulus_GPa": 241}, "ground_state": {"method": "r²SCAN", "program": "dft", "energy_above_hull_meV_per_atom": 9, "magnetic_order": "antiferromagnetic"}, "notes_on_the_results": {"notes": ["With 2% less and more volume (steps of 0.02 in ln V), and the shape and atoms relaxed, in the same magnetic order, the pressure changes by +5.05 and −4.60 GPa, which is a bulk modulus of 241 GPa. Each 1% of volume changes a by 0.32% and c by 0.35%.", "The integral of the spin density's size, which is 0.49 μB per atom, changes by −0.67% when squeezed and by +0.68% when stretched, so d ln m/d ln V is 0.34."]}, "run_times": {"this_property": ["r²SCAN relaxation in a fixed cell, 5 runs (20 atoms, 324 k-points, spin-polarised): from 17 s (1 step) to 97 s (3 steps) on 16 vCPUs, summing to 4.3 min."]}}